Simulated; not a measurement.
{"formula": "TlNpTaO6", "space_group": "Imma", "property": "Bader charges", "method": {"name": "r²SCAN+U (U = 1 eV on Np), with Bader's analysis of the density", "program": "our DFT code", "known_error": "In our tests on over 100 crystals, our DFT code's and VASP's mean charges of an element differed by 0.01 e in the median, and by about 0.3 e at most, in perchlorates, where our DFT code's match a calculation with all the electrons."}, "notes": ["Sites are numbered by element in the order of the structure's list, and are given only where an element's atoms differ by 0.05 e or more.", "A Bader charge is not an oxidation state: in a salt it's usually smaller, and in an alloy it also counts how the atoms share the space.", "Our own script averages the atoms' charges, and gives any maximum of the density on a bond between two like atoms of a non-metal or metalloid to those atoms.", "The values leave out spin–orbit coupling.", "The remaining notes are on the crystal's structure and ground state.", "The ground state's moments on neptunium are the spins alone, without the orbital moments that spin–orbit coupling brings. The real moments on neptunium, and their order, may be quite different, or they may vanish.", "With spin–orbit coupling a gap in r²SCAN+U is usually too narrow, so it needn't be nearer the real one than the gap without.", "r²SCAN+U can choose the wrong magnetic order, or give one to a crystal that really has none."], "caution": "The crystal's structure or ground state is in some doubt; see the notes after the results.", "structure": {"cell": {"a": 7.426, "b": 7.793, "c": 10.687}, "sites": [["Tl", "4e", 0, 0.25, 0.5625], ["Np", "4a", 0, 0, 0], ["Ta", "4c", 0.25, 0.25, 0.25], ["O", "4e", 0, 0.25, 0.3085], ["O", "4e", 0, 0.25, 0.9302], ["O", "16j", 0.1969, 0.0697, 0.1239]], "relaxed_in": "r²SCAN+U (U = 1 eV on Np)", "starting_structure": "a calculated one from the Alexandria database"}, "values": {"mean_charges_e": {"Tl": 0.87, "Np": 2.91, "Ta": 3.07, "O": -1.14}, "charges_of_unlike_sites_e": {"O1": -1.25, "O2": -1.05, "O3": -1.13}, "mean_basin_volumes_Å3": {"Tl": 35.3, "Np": 14.0, "Ta": 9.0, "O": 15.6}}, "ground_state": {"method": "r²SCAN+U", "program": "our DFT code", "energy_above_hull_meV_per_atom": 58, "magnetic_order": "antiferromagnetic"}, "notes_on_the_results": {"notes": ["The remaining notes are on the crystal's structure and ground state.", "The ground state's band edges weren't searched for again with spin–orbit coupling, so its gap with that may be too wide."]}, "run_times": {"this_property": ["Our DFT code, r²SCAN+U single point with Bader charges (36 atoms, 64 k-points, spin-polarised): 73 s on 16 vCPUs (Intel Xeon)."]}}